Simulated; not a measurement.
{"formula": "NbS2Cl2", "space_group": "C2/m", "property": "an insulator's band gap by Slater's half-occupation idea, a semilocal stand-in for GW", "method": {"name": "the DFT-1/2 method, starting from the crystal as relaxed in r²SCAN+rVV10", "program": "VASP 6.6.1; Quantum ESPRESSO 7.5 for the free atoms' tabulated potentials", "run_in": "PBEsol-1/2", "in_general": "Ferreira, Marques and Teles's method (2008) adds to PBEsol the change in an atom's potential on losing half an electron, cut off to give the widest gap. It is self-consistent, without spin–orbit coupling. Against Tran and Blaha's measured gaps (2017), ours average 0.3 eV too wide for 32 semiconductors (at worst 1.0), and too narrow for five wide-gap oxides (0.5), seven wide-gap halides (1.0), and copper(I) oxide and halides (0.9). Quantum ESPRESSO's atomic code gives that change in the potential, and VASP the levels. Our own scripts trim the change, add it to the PAW data, choose the shells and radii, and find the band edges.", "caveats": ["Its base functional and its rule for d shells were kept here partly because the alternatives overshot measured gaps further, and this crystal may have been among those compared."]}, "caution": "Some of these results are doubtful; see the notes after them.", "structure": {"cell": {"a": 6.258, "b": 11.107, "c": 6.666, "beta": 110.84}, "sites": [["Nb", "4g", 0, 0.129, 0], ["S", "4i", 0.1513, 0, 0.326], ["S", "4i", 0.3448, 0, 0.1413], ["Cl", "8j", 0.2235, 0.2075, 0.769]], "relaxed_in": "r²SCAN+rVV10", "starting_structure": "a measured one from the Crystallography Open Database"}, "values": {"band_gap_in_PBEsol-1/2_in_eV": 1.61, "excess_of_the_least_direct_gap_over_the_band_gap_in_PBEsol-1/2_in_eV": 0}, "notes_on_the_results": {"notes": ["Band gap in PBEsol-1/2, by VASP, on the structure that r²SCAN+rVV10 gave: 1.61 eV, direct, at the zone-boundary point k = (0, 1, 0.5). Here k is in the reciprocal axes of the conventional cell.", "In plain PBEsol, the valence top's projection on the atoms' orbitals is 70% Nb d, 15% Cl p and 11% S p. Half an electron was taken from Nb 4d.", "The radius was scanned on a coarser k-mesh, where plain PBEsol gives a gap of 1.36 eV. With Nb 4d's potential cut off at 2.09, 2.45 and 2.86 Å, the gap is 1.54, 1.61 and 1.57 eV, so 2.50 Å was taken, at the peak of a curve through those.", "With the correction, Cl 3p holds 23% of the top on that mesh, short of the quarter from which a shell is corrected. Correcting it too would give 1.74 eV there, in place of 1.61. That threshold is only a convention, and a like crystal may fall on its other side.", "With the correction, the projection is 60% Nb d, 22% Cl p and 15% S p at the valence top, and 65% Nb d, 15% S p and 10% Cl p at the conduction bottom. Both edges have much Nb d in them. The correction lowers all of a shell's orbitals alike, so the method is unreliable for such a gap.", "Band gap in r²SCAN+rVV10 itself, by our DFT code in the ground state: 1.64 eV, direct, at the zone-boundary point k = (0, 1, 0.5)."], "on_the_method": {"caveats": ["With the correction, the projection is 60% Nb d, 22% Cl p and 15% S p at the valence top, and 65% Nb d, 15% S p and 10% Cl p at the conduction bottom. Both edges have much Nb d in them. The correction lowers all of a shell's orbitals alike, so the method is unreliable for such a gap."]}}, "run_times": {"this_calculation": ["VASP, PBEsol-1/2 ground state and band-edge search, with the coarser runs that choose the correction (10 atoms, 45 k-points): 5.4 min on 16 vCPUs (AMD EPYC)."]}}